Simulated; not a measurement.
{"formula": "Y2Sc4Al3C3", "space_group": "C2/c", "property": "surface energy and work function", "of": {"face": "(2 0 -1)", "terminations": ["Sc, with C at 0.15 Å and Sc at 0.30 Å beneath it as cut", "Sc, with C at 0.14 Å and Y at 0.29 Å beneath it as cut"]}, "method": {"name": "r²SCAN on a slab", "program": "dft", "known_error": "In our r²SCAN tests on four faces of Fe and Ni, work functions were 0.25 to 1.0 eV too low, and Fe's mean surface energy matched measurement; other magnets' are untested."}, "notes": ["The slab was started in the crystal's magnetic order, and no other was tried at the face.", "The surface stress is rough: in our test on one face of a metal, it went from 0.8 to 1.9 N/m with the mesh and the thickness.", "The slab's two sides differ, so its energy and stress are their means, and any pair of numbers is in the order of the terminations.", "The slab is bare and stoichiometric. A learned potential (PET-OMat) chose its cut and starting positions, from which r²SCAN relaxed it, with its middle held. A reconstruction may have been missed, and no other thickness was tried."], "caution": "The crystal's structure or ground state is in some doubt; see the notes after the results.", "structure": {"cell": {"a": 10.12, "b": 5.843, "c": 15.263, "beta": 102.94}, "sites": [["Y", "8f", 0.0468, 0.0824, 0.895], ["Sc", "8f", 0.1092, 0.4121, 0.0771], ["Sc", "8f", 0.2265, 0.4185, 0.4229], ["Al", "4e", 0, 0.4221, 0.25], ["Al", "8f", 0.2467, 0.1619, 0.2501], ["C", "4c", 0.25, 0.25, 0], ["C", "8f", 0.0848, 0.2544, 0.4998]], "relaxed_in": "r²SCAN", "starting_structure": "a calculated one from the Open Quantum Materials Database", "slab": {"atoms": 72, "thickness_A": 15.1, "surface_cell": {"a": 5.84, "b": 15.25, "gamma": 79.0}}}, "values": {"mean_surface_energy_J_per_m2": 1.53, "work_function_eV": [2.77, 3.06], "mean_tensile_surface_stress_averaged_over_directions_N_per_m": 0.5, "outer_atoms_move_out_from_slab_middle_A": [{"Sc": -0.08}, {"Sc": -0.04}]}, "ground_state": {"method": "r²SCAN", "program": "dft", "energy_above_hull_meV_per_atom": 69, "magnetic_order": "ferromagnetic", "kind_of_order_is_decided_in_this_method": false}, "notes_on_the_results": {"notes": ["The cut breaks 13.7 Y–Sc (3.32 to 3.42 Å), 8.0 Sc–Sc (3.03 to 3.40 Å), 6.9 Y–Al (3.58 to 3.65 Å), 5.7 Sc–Al (3.06 to 3.08 Å), 5.7 Sc–C (2.25 to 2.26 Å), 4.6 Al–Al (2.92 Å), 3.4 Y–C (2.51 Å) and 1.1 Y–Y (3.67 Å) bonds per nm², besides 2.3 Y–Al (3.68 Å) contacts, for the two new faces together.", "The remaining notes are on the crystal's structure and ground state.", "The magnetic order is undecided, since the lowest states are too close to rank with confidence. DFT often gives a metal weak moments that the real one lacks, so this one's may not be real."]}, "run_times": {"this_property": ["The learned potential PET-OMat, first guess at the structure, which DFT may not use (24 atoms): 8 s on 4 vCPUs (AMD EPYC).", "The learned potential PET-OMat, screening and relaxations of candidate slabs, 3 runs (at most 96 atoms): from 39 s (1 face) to 3.2 min (15 faces) on 16 vCPUs (AMD EPYC), summing to 4.6 min.", "r²SCAN relaxation in a fixed cell, 5 runs (spin-polarised, cell with vacuum): from 14 min (24 atoms, 49 k-points, 5 steps) to 1.7 h (72 atoms, 21 k-points, 7 steps) on 16 vCPUs (AMD EPYC), summing to 4.5 h.", "r²SCAN single point, 4 runs (24 atoms, spin-polarised): from 3.2 min (520 k-points) to 5.4 min (100 k-points, cell with vacuum) on 16 vCPUs (AMD EPYC), summing to 17 min.", "r²SCAN single point, 4 runs (72 atoms, 40 k-points, spin-polarised, cell with vacuum): 13 to 73 min each on 32 vCPUs, summing to 2.3 h.", "Together these used 152 vCPU-hours.", "These runs were for 4 cuts of its faces together."]}}